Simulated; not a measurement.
{"formula": "AuSbOS", "space_group": "P2_1", "property": "band gap under pressure", "method": {"name": "r²SCAN, from cells of slightly less and more volume with the shape and atoms relaxed, at 0 K", "program": "dft", "known_error": "In our tests of r²SCAN on nine mostly stiff crystals without moments, the gap's dE/d ln V was on average 1.0 eV from the measured one and its dE/dP 7 meV per GPa, though a soft crystal's error per GPa can be many times that."}, "notes": ["The slopes leave out spin–orbit coupling, which can change them.", "The remaining notes are on the crystal's structure and ground state.", "In our tests on compounds of Rh, Ir, Pd, Pt or Au with oxygen or a halogen, the gap in r²SCAN was typically 30 to 50% narrower than HSE06's, which may itself be too wide.", "With spin–orbit coupling a gap in r²SCAN is usually too narrow, so it needn't be nearer the real one than the gap without."], "caution": "The crystal's structure or ground state is in some doubt; see the notes after the results.", "structure": {"cell": {"a": 6.814, "b": 4.277, "c": 13.51, "beta": 102.5}, "sites": [["Au", "2a", 0.0589, 0, 0.1747], ["Au", "2a", 0.3298, 0.2059, -0.0047], ["Sb", "2a", 0.0282, 0.2358, 0.4083], ["Sb", "2a", 0.4317, 0.3714, 0.7138], ["O", "2a", 0.0142, 0.2018, 0.5553], ["O", "2a", 0.2629, 0.7151, 0.6438], ["S", "2a", 0.2046, 0.1693, 0.8225], ["S", "2a", 0.3538, 0.2556, 0.1675]], "relaxed_in": "r²SCAN", "starting_structure": "a calculated one from the Open Quantum Materials Database"}, "values": {"gap_slope_with_pressure_meV_per_GPa": null, "gap_slope_with_log_volume_eV": null, "least_direct_gap_slope_with_log_volume_eV": null, "hydrostatic_bulk_modulus_GPa": null}, "ground_state": {"method": "r²SCAN", "program": "dft", "energy_above_hull_meV_per_atom": 49, "band_gap_eV": 2.24, "band_gap_with_spin_orbit_eV": 2.08, "magnetic_order": "none"}, "notes_on_the_results": {"notes": ["Under pressure the cell's shape doesn't follow smoothly, so the numbers that follow may be far off, and don't count as results. With 2% less and more volume (steps of 0.02 in ln V), and the shape and atoms relaxed, the pressure changes by +0.39 and −0.33 GPa, which is a bulk modulus of 18.2 GPa. Each 1% of volume changes a by 0.37%, b by 0.20% and c by 0.54%, and the angles too. The r²SCAN gap changes by −21 meV when squeezed and by +23 meV when stretched, so dE/d ln V is 1.10 eV and dE/dP is −60.5 meV per GPa. The gap stays direct, so the least direct gap has nearly the same slope.", "The remaining notes are on the crystal's structure and ground state.", "The crystal's relaxation moved far from the starting structure."]}, "run_times": {"this_property": ["r²SCAN relaxation in a fixed cell, 9 runs (16 atoms, 120 k-points): from 32 s (4 steps) to 98 s (7 steps) on 16 vCPUs, summing to 11 min.", "r²SCAN single point with band energies, 3 runs (16 atoms, bands at 46 k-points): from 15 s (32 k-points) to 28 s (36 k-points) on 16 vCPUs (Intel Xeon), summing to 65 s.", "Together these used 3.1 vCPU-hours."]}}